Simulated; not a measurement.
{"formula": "Ca2SiO4", "space_group": "P2_1/c", "property": "surface energy and band edges", "of": {"face": "(0 1 1)", "termination": "CaO, with Ca at 0.17 Å beneath it as cut"}, "method": {"name": "r²SCAN on a slab, with HSE06 for the band edges that are marked so", "program": "dft", "known_error": "In our tests on ten faces, ionisation energies were on average 0.4 eV off in HSE06 and 0.8 in r²SCAN, and up to 1.1 and 1.7 too low (MgO), and seven faces' affinities 0.3 and 0.4 eV off on average, and up to 0.9 and 1.2; the surface energy is untested."}, "notes": ["The band edges are the crystal's own, and leave out the face's states in the gap.", "The cut breaks 18.3 Ca–O (2.34 to 2.59 Å) bonds per nm², for the two new faces together.", "The slab is bare and stoichiometric. A learned potential (PET-OMat) chose its cut and starting positions, from which r²SCAN relaxed it, with its middle held. A reconstruction may have been missed.", "The remaining notes are on the crystal's structure and ground state.", "A crystal with this formula and space group has been made, but this one began from another, predicted structure, and needn't have the same arrangement of atoms.", "The gap in r²SCAN is typically 20 to 30% too narrow, by our tests."], "caution": "Some of these results are doubtful; see the notes after them.", "structure": {"cell": {"a": 5.721, "b": 8.221, "c": 9.109, "beta": 118.4}, "sites": [["Ca", "4e", 0.0832, 0.1573, 0.3729], ["Ca", "4e", 0.3524, 0.0124, 0.1357], ["Si", "4e", 0.2573, 0.694, 0.9625], ["O", "4e", 0.0152, 0.6802, 0.4344], ["O", "4e", 0.1691, 0.6037, 0.7863], ["O", "4e", 0.2877, 0.5611, 0.1034], ["O", "4e", 0.4759, 0.1936, 0.9771]], "relaxed_in": "r²SCAN", "starting_structure": "a calculated one from the Materials Project", "slab": {"atoms": 84, "thickness_A": 17.2, "surface_cell": {"a": 5.72, "b": 11.56, "gamma": 83.1}}}, "values": {"surface_energy_J_per_m2": 0.93, "ionisation_energy_eV": 5.6, "electron_affinity_eV": 0.14, "ionisation_energy_hse06_eV": 6.36, "electron_affinity_hse06_eV": -0.14, "gap_at_face_eV": 3.87, "filled_surface_states_above_valence_top_eV": 0.78, "empty_surface_states_below_conduction_bottom_eV": 0.81, "tensile_surface_stress_averaged_over_directions_N_per_m": -0.8, "outer_atoms_move_out_from_slab_middle_A": {"Ca": -0.23, "O": -0.15}}, "ground_state": {"method": "r²SCAN", "program": "dft", "energy_above_hull_meV_per_atom": 7, "magnetic_order": "none"}, "notes_on_the_results": {"notes": ["The lowest of the face's empty states lies only 0.95 eV under the vacuum level, and so may reach well outside the face.", "The remaining notes are on the crystal's structure and ground state.", "The crystal lies 7 meV per atom above another structure of this formula, a measured one (COD 9014595) in space group Pnma."]}, "run_times": {"this_property": ["The learned potential PET-OMat, first guess at the structure, which DFT may not use (28 atoms): 10 s on 4 vCPUs (AMD EPYC).", "The learned potential PET-OMat, screening and relaxations of candidate slabs, 3 runs (at most 128 atoms): from 2.6 min (1 face) to 18 min (13 faces) on 16 vCPUs (AMD EPYC), summing to 24 min.", "r²SCAN relaxation in a fixed cell, 6 runs (6 k-points, cell with vacuum): from 20 s (56 atoms, 6 steps) to 1.7 min (84 atoms, 5 steps) on 16 vCPUs, summing to 5.0 min.", "r²SCAN single point, 9 runs (cell with vacuum): from 13 s (56 atoms, 6 k-points) to 68 s (84 atoms, 12 k-points) on 16 vCPUs, summing to 5.0 min.", "r²SCAN single point, 3 runs (28 atoms): from 21 s (36 k-points) to 29 s (40 k-points) on 4 vCPUs (Intel Xeon), summing to 72 s.", "r²SCAN single point with band energies, 3 runs (84 atoms, cell with vacuum): from 1.8 min (8 k-points, bands at 22 k-points) to 3.0 min (12 k-points, bands at 22 k-points) on 16 vCPUs, summing to 7.7 min.", "r²SCAN single point with band energies, 2 runs (28 atoms, bands at 1 k-point): 12 s (16 k-points) and 15 s (24 k-points) on 4 vCPUs (Intel Xeon).", "HSE06 single point with band energies (28 atoms, 16 k-points, bands at 1 k-point): 16 s on 16 vCPUs (AMD EPYC).", "HSE06 single point, 3 runs (56 atoms, 6 k-points, cell with vacuum): 2.2 to 3.3 min each on 16 vCPUs (Intel Xeon), summing to 7.9 min.", "Together these used 13 vCPU-hours.", "These runs were for 3 cuts of its faces together."]}}